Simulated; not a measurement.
{"formula": "NH6PO4", "space_group": "I-42d", "property": "refractive index and optical absorption", "method": {"name": "r²SCAN by independent particles, moved to HSE06's gap, without excitons, local fields, phonons or spin–orbit coupling", "program": "dft", "known_error": "In our tests on 54 crystals with direct gaps over 1.2 eV, it missed the refractive index measured below the gap by 3% on average, while Abbe numbers were about a quarter too high, and absorption near the edge was often only half the measured."}, "notes": ["The onsets share the error of HSE06's gap. In our tests on 19 crystals other than halides to which it gave over 6 eV, HSE06 missed the measured gap, mostly an edge of absorption, by 0.65 eV on average, and was usually too narrow.", "The remaining notes are on the crystal's structure and ground state.", "The gap in r²SCAN is typically 20 to 30% too narrow, by our tests."], "values": {"refractive_index_at_long_wavelengths": 1.52, "electronic_permittivity": 2.3, "refractive_index_at_589_nm": 1.53, "refractive_index_at_589_nm_by_polarisation": {"across c": 1.55, "along c": 1.48}, "birefringence_at_long_wavelengths": 0.061, "birefringence_at_589_nm": 0.062, "abbe_number": 86, "onset_of_direct_absorption_at_1_per_μm_eV": 8.36, "onset_above_band_gap_eV": 0.94, "onset_of_direct_absorption_at_10_per_μm_eV": 9.06, "direct_absorption_at_589_nm_per_μm": 0, "efficiency_of_an_ideal_solar_cell_0.5_μm_thick_by_direct_absorption_percent": 0.0}, "measured": ["The measured refractive index is 1.48, for light polarised along c, by oil immersion, on grains (Swanson et al., NBS Circular 539, 1955).", "The measured refractive index is 1.529, for light polarised in the basal plane, by oil immersion, on grains (Swanson et al., NBS Circular 539, 1955).", "An index that is measured with visible or near-infrared light lies above its long-wavelength limit, and the more so the nearer the light is to the gap.", "Measured: refractive index 1.48 (at 546 nm).", "Measured: refractive index 1.468 (at 2000 nm, in the basal plane, in air).", "Measured: refractive index 1.52 (tetragonal, 298 K).", "Measured: refractive index 1.5084 (tetragonal, at 1000 nm, in the basal plane).", "Measured: refractive index 1.4773 (at 633 nm, along c).", "Measured: refractive index 1.53 (single crystal, n0).", "Measured: refractive index 1.53 (single crystal, in the basal plane, n0).", "Measured: refractive index 1.4808 (at 546 nm, along c, 293 K).", "Measured: size of the birefringence 0.045 (single crystal).", "Measured: size of the birefringence 0.045 (single crystal, green light, optically negative)."], "structure": {"cell": {"a": 7.371, "c": 7.633}, "sites": [["N", "4a", 0, 0, 0], ["H", "8d", 0.3551, 0.25, 0.125], ["H", "16e", 0.0185, 0.6136, 0.3264], ["P", "4b", 0, 0, 0.5], ["O", "16e", 0.0881, 0.6493, 0.8632]], "relaxed_in": "r²SCAN", "starting_structure": "a calculated one from the Materials Project"}, "ground_state": {"method": "r²SCAN", "program": "dft", "energy_above_hull_meV_per_atom": 6, "magnetic_order": "none"}, "notes_on_the_results": {"notes": ["Every transition is moved up by 1.21 eV, which makes the least direct gap 7.52 eV, as in HSE06. The band gap in HSE06 is 7.42 eV, and without phonons nothing is absorbed between the two.", "The transition across r²SCAN's least direct gap, at Γ, is weak: its Kane energy 2|p|²/m is 0.03 eV, as a mean over polarisations (0.05 across c and 0.00 along c). That is summed over the 3 transitions within about 0.03 eV of the lowest. The first transition at that point whose mean Kane energy is 1 eV or more lies 1.17 eV higher.", "Direct absorption that is under 1 per μm, but can still matter in a thick piece, begins at the least direct gap of 7.52 eV.", "Some polarisation reaches 1 per μm at 8.16 eV, and at 8.66 eV all of them do, a spread of 0.50 eV. By axis, it is first reached at 8.16 eV across c and 8.66 eV along c.", "Up to 15 eV, the mean ε₂, smoothed, has peaks of 2.3 at 11.3 eV, 2.6 at 12.7 eV and 2.6 at 13.8 eV.", "The remaining notes are on the crystal's structure and ground state.", "The crystal lies 6 meV per atom above another structure of this formula, one from the Materials Project in space group Fdd2, made of separate H₂PO₄ and NH₄ groups."]}, "run_times": {"this_property": ["HSE06 single point with band energies (24 atoms, 3×3×3 k-mesh, bands at 5 k-points): 20 s on 16 vCPUs (AMD EPYC).", "r²SCAN single point with independent-particle optics, 2 runs (24 atoms, 5×5×5 k-mesh): 9 s (1 k-point for the optics, 41 empty bands) and 89 s (57 empty bands) on 4 vCPUs (AMD EPYC).", "Together these used 12 vCPU-minutes."]}}